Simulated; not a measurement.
{"material": "amorphous Si₅₄Al₂₃Zr₂₃ oxynitride with 9% N", "family": "silicate glasses and oxynitrides", "design": {"base": "Si", "second": "Zr", "second_percent": 23, "third": "Al", "third_percent": 23, "fourth": null, "fourth_percent": 0, "nitrogen": 9}, "nominal_atomic_percent": {"Al": 8.2, "N": 5.79, "O": 58.54, "Si": 19.26, "Zr": 8.2}, "method": "One cell of this glass, which learned potentials quenched from the melt and DFT then relaxed. One cell's values scatter about the glass's. Springs kept the hot anions from pairing. So fast a quench leaves more disorder than a real glass has, and the composition may really crystallise or unmix. VASP then calculated the cells in r²SCAN+rVV10 at one k-point, without spin. A cell counts as relaxed if no force is over 0.15 eV/Å. A learned potential proposes how the ions follow a strain or a field, and directions in which it slides are pinned. That can leave one cell's modulus a fifth too high. The moduli are Voigt's averages, an upper bound. Neighbours are counted within 1.32 times the cation's usual distance to its three nearest anions, and their means are over the cations. The mean bond length averages each kind of bond's median. The formation energy is from the elements' crystals and molecules, whose runs had their own cutoff and k-meshes, with no correction. The electrons' responses are plain r²SCAN's. The spectrum is of independent electrons on a finer mesh, with the empty bands raised by HSE06's shift. Tauc's line is fitted where α is 30,000 to 200,000 per cm, and no gap is given where it ends well below the cells' lowest transitions. The index is at 633 nm, from ε∞ in a finite field, with that spectrum's dispersion.", "check_against_measurements": {"summary": "Against measurements on dense films and bulk glasses of oxides and oxynitrides, this method's mean error, and its root-mean-square error in a change, were: density 1% low and 5% (45 cases); Young's modulus 18% low and 21% (29 cases); index 1% high and 3% (34 cases); dielectric constant κ 3% low and 37% (76 cases); Tauc gap 13% low and 23% (31 cases, and 1 with no value). Over amorphous materials of all sorts, they were 1% high and 2% for 50 bond lengths, and 1% high and 13% for 53 coordination numbers. No formation energy or thermal conductivity was compared.", "properties": {"density": {"bar": "met", "least_change_taken_as_resolved": "12%"}, "Young's modulus": {"bar": "missed, with an error in a change of 21% (23% among films), against a bar of 11% and 64% for predicting no change", "least_change_taken_as_resolved": "26%"}, "refractive index": {"bar": "missed, with an error in a change of 4.1% among films, against a bar of 3.5% and 19% for predicting no change", "least_change_taken_as_resolved": "7%"}, "dielectric constant κ": {"bar": "missed, with an error in a change of 37% (45% among films), against a bar of 15% and 90% for predicting no change", "least_change_taken_as_resolved": "45%"}, "Tauc gap": {"bar": "missed, with an error in a change of 23%, against a bar of 9% and 39% for predicting no change", "least_change_taken_as_resolved": "26%"}, "mean bond length": {"bar": "missed, with an error in a change of 2.7% among films, against a bar of 2% and 22% for predicting no change", "least_change_taken_as_resolved": "4%"}, "mean coordination number": {"bar": "missed, with an error in a change of 13% (15% among films), against a bar of 10% and 69% for predicting no change", "least_change_taken_as_resolved": "17%"}}}, "atoms_in_the_cell": {"Al": 8, "N": 6, "O": 57, "Si": 19, "Zr": 8}, "density_g_per_cm3": 3.393, "youngs_modulus_gpa": 127.205, "mean_coordination": 4.6, "mean_bond_length_angstrom": 1.823, "formation_energy_ev_per_atom": -2.959, "static_dielectric_constant": 8.454, "refractive_index": 1.764, "tauc_gap_ev": 5.389, "bulk_modulus_gpa": 89.754, "shear_modulus_gpa": 50.327, "electronic_dielectric_constant": 3.047, "hse06_gap_between_levels_at_gamma_ev": 4.425, "failures": [], "structure_from_the_learned_potential": {"cubic_cell_side_angstrom": 10.685, "positions_angstrom": {"Al": [[0.133, 6.274, 5.707], [5.964, 2.729, 2.894], [0.678, 8.047, 2.984], [1.021, 6.203, 8.523], [2.693, 5.144, 6.636], [8.768, 6.725, 1.279], [3.413, 8.55, 1.991], [9.522, 9.01, 4.969]], "N": [[6.64, 6.389, 5.182], [8.09, 0.011, 10.639], [0.314, 9.822, 10.21], [2.165, 6.028, 5.106], [4.506, 5.644, 3.624], [2.712, 7.9, 3.594]], "O": [[8.722, 8.993, 8.936], [0.023, 1.577, 4.133], [6.342, 3.895, 4.148], [7.984, 6.566, 8.49], [2.243, 5.589, 2.117], [6.383, 3.182, 6.959], [1.675, 8.418, 1.413], [3.813, 9.902, 7.505], [5.31, 6.49, 9.062], [7.749, 6.16, 2.701], [4.611, 4.712, 6.184], [0.634, 2.115, 6.424], [4.762, 1.619, 3.588], [9.228, 3.797, 8.723], [7.095, 6.71, 0.344], [2.653, 8.461, 9.668], [8.113, 8.24, 4.128], [9.3, 5.741, 4.98], [10.413, 7.143, 7.564], [1.954, 8.538, 6.317], [2.824, 3.373, 6.813], [9.553, 1.002, 1.878], [0.086, 7.783, 4.717], [9.678, 10.556, 5.759], [1.294, 10.563, 7.813], [2.787, 0.415, 9.956], [0.605, 1.773, 9.403], [4.53, 7.324, 1.442], [10.61, 9.705, 3.249], [5.029, 9.355, 9.826], [10.438, 6.643, 2.163], [5.319, 9.95, 4.901], [5.306, 1.017, 10.339], [1.099, 4.667, 9.521], [8.894, 2.364, 6.231], [8.339, 2.662, 0.218], [6.871, 1.261, 5.186], [0.699, 3.397, 1.467], [9.185, 8.345, 0.797], [4.321, 7.619, 6.046], [9.241, 5.168, 0.353], [8.476, 8.355, 6.454], [4.445, 1.788, 6.068], [2.717, 6.37, 7.933], [7.01, 1.6, 2.102], [1.497, 0.973, 2.133], [3.179, 2.714, 0.877], [6.932, 4.512, 9.76], [2.393, 0.188, 5.386], [5.595, 3.908, 1.475], [2.384, 3.043, 3.472], [7.216, 0.892, 7.768], [3.946, 10.091, 1.441], [6.202, 8.718, 7.694], [4.477, 3.298, 8.629], [0.637, 7.007, 10.115], [0.767, 5.038, 6.966]], "Si": [[9.305, 9.529, 10.438], [4.151, 10.499, 10.606], [8.472, 4.026, 10.117], [2.901, 6.086, 3.492], [6.788, 6.157, 9.516], [2.406, 10.034, 6.782], [8.191, 1.292, 1.072], [8.916, 7.736, 7.869], [1.973, 2.545, 1.966], [2.855, 7.667, 5.304], [5.558, 5.132, 4.854], [8.083, 6.547, 4.297], [1.264, 0.316, 9.376], [0.075, 0.577, 2.813], [4.712, 3.21, 7.015], [7.355, 1.969, 6.565], [10.064, 1.399, 5.632], [1.297, 8.442, 10.51], [5.325, 0.866, 4.89]], "Zr": [[6.762, 10.219, 9.07], [5.742, 5.942, 1.94], [0.689, 5.268, 0.882], [4.144, 8.006, 8.318], [6.351, 8.398, 5.733], [4.807, 2.938, 10.512], [0.339, 3.309, 8.193], [2.377, 2.125, 5.21]]}}, "structure_relaxed_by_dft": {"cubic_cell_side_angstrom": 10.66, "positions_angstrom": {"Al": [[0.161, 6.229, 5.655], [5.959, 2.748, 2.921], [0.654, 8.023, 2.963], [0.992, 6.138, 8.493], [2.698, 5.103, 6.612], [8.743, 6.723, 1.275], [3.358, 8.537, 1.958], [9.541, 9.006, 4.954]], "N": [[6.669, 6.379, 5.189], [7.984, 10.63, 10.595], [0.275, 9.803, 10.136], [2.179, 6.001, 5.078], [4.534, 5.657, 3.602], [2.693, 7.879, 3.563]], "O": [[8.665, 8.933, 8.926], [10.348, 1.612, 4.015], [6.376, 3.898, 4.162], [7.948, 6.512, 8.432], [2.241, 5.553, 2.086], [6.471, 3.272, 7.003], [1.626, 8.413, 1.391], [3.851, 9.903, 7.488], [5.262, 6.479, 9.043], [7.707, 6.167, 2.676], [4.643, 4.722, 6.169], [0.77, 2.126, 6.249], [4.735, 1.711, 3.746], [9.102, 3.772, 8.712], [7.09, 6.773, 0.316], [2.598, 8.447, 9.603], [8.123, 8.223, 4.117], [9.308, 5.704, 4.918], [10.386, 7.093, 7.545], [1.99, 8.517, 6.329], [2.913, 3.349, 6.819], [9.518, 0.923, 1.714], [0.115, 7.758, 4.713], [9.764, 10.517, 5.803], [1.315, 10.573, 7.756], [2.737, 0.431, 9.934], [0.531, 1.777, 9.315], [4.449, 7.29, 1.391], [10.536, 9.679, 3.264], [4.961, 9.295, 9.817], [10.402, 6.609, 2.163], [5.435, 9.983, 4.911], [5.273, 0.987, 10.28], [0.981, 4.597, 9.45], [9.024, 2.351, 6.411], [8.168, 2.644, 0.237], [6.992, 1.369, 5.208], [0.674, 3.353, 1.427], [9.194, 8.339, 0.816], [4.331, 7.613, 5.994], [9.184, 5.136, 0.38], [8.471, 8.351, 6.438], [4.589, 1.761, 6.2], [2.694, 6.318, 7.914], [6.933, 1.535, 2.142], [1.447, 0.954, 2.189], [3.183, 2.649, 0.915], [6.858, 4.541, 9.802], [2.47, 0.185, 5.341], [5.573, 3.892, 1.523], [2.338, 3.048, 3.473], [7.195, 0.909, 7.773], [3.911, 10.086, 1.449], [6.187, 8.65, 7.692], [4.525, 3.343, 8.663], [0.621, 6.957, 10.086], [0.769, 4.985, 6.909]], "Si": [[9.246, 9.511, 10.408], [4.096, 10.47, 10.575], [8.391, 4.007, 10.124], [2.911, 6.063, 3.458], [6.753, 6.174, 9.484], [2.443, 10.031, 6.754], [8.085, 1.243, 1.057], [8.892, 7.7, 7.847], [1.939, 2.513, 1.972], [2.852, 7.648, 5.269], [5.587, 5.145, 4.839], [8.085, 6.53, 4.27], [1.223, 0.33, 9.323], [10.636, 0.576, 2.782], [4.785, 3.254, 7.058], [7.43, 2.034, 6.64], [10.11, 1.393, 5.598], [1.247, 8.421, 10.458], [5.447, 0.915, 4.974]], "Zr": [[6.676, 10.177, 9.033], [5.712, 5.957, 1.885], [0.665, 5.229, 0.858], [4.096, 7.97, 8.277], [6.376, 8.373, 5.731], [4.825, 2.918, 10.531], [0.205, 3.259, 8.061], [2.627, 2.119, 5.177]]}}, "run_times": ["melt and quench on the learned potential PET-MAD-S 1.6 (with VASP's single points, to correct its pressure), 6 runs (98 to 104 atoms): 5,501 to 5,836 s each on 4 vCPUs (AMD EPYC).", "r²SCAN+rVV10 relaxation in VASP, 6 runs (98 to 104 atoms): 356 to 643 s each on 16 vCPUs (AMD EPYC, Intel Xeon).", "r²SCAN response to a field in VASP, 4 runs (98 to 101 atoms): 844 to 1,912 s each on 16 vCPUs (AMD EPYC, Intel Xeon).", "r²SCAN response to a field in VASP (again, by damped steps, as the Born charges had missed their sum rule), 2 runs (98 to 101 atoms): 1,842 to 2,922 s each on 16 vCPUs (AMD EPYC).", "r²SCAN+rVV10 force constants in VASP, 4 runs (98 to 101 atoms): 401 to 622 s each on 16 vCPUs (AMD EPYC, Intel Xeon).", "r²SCAN+rVV10 elastic constants in VASP, 6 runs (98 to 104 atoms): 624 to 1,229 s each on 16 vCPUs (AMD EPYC, Intel Xeon).", "HSE06 levels in VASP, 4 runs (98 to 101 atoms): 142 to 202 s each on 16 vCPUs (AMD EPYC, Intel Xeon).", "r²SCAN optical spectrum in VASP, 4 runs (98 to 101 atoms): 454 to 698 s each on 16 vCPUs (AMD EPYC, Intel Xeon)."]}